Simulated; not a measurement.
{"property": "formation energy and charge levels of a defect in a 2D semiconductor or insulator", "host": "monolayer InSe (GaSe type)", "formula": "InSe", "defect": "Al on a site of Se", "symbol": "Al_Se", "series": ["Atoms on a site of Se, in monolayer InSe, with what is put in changing", "Monolayers with Al on the site of an anion, with the host changing"], "method": "Plane-wave PAW DFT in our DFT code, on a free-standing monolayer that repeats only in its plane, with no symmetry and no vibrations. r²SCAN+rVV10 made 94 rough relaxations in a cell of 36 sites at one k-point, from different sites, remade bonds, random moves and net spins, and from the lowest neutral shapes among 120 relaxations in the learned potential PET-MAD and in another. r²SCAN+rVV10 relaxed the lowest few at each charge in the main cell of 144 sites at Γ, and HSE06, which has no dispersion here, relaxed the lowest few of those, and each charge's shape at the next. r²SCAN+rVV10 also tried HSE06's lowest. rev-vdW-DF2 relaxed only r²SCAN+rVV10's lowest, or failing that HSE06's. Each of these three functionals has its own lattice, which is held. Forces were brought under 0.025 eV/Å. The charges from −2 to +2 were tried. The screened hybrid is a single point on HSE06's structure. It is r²SCAN with a share of exact exchange that follows the sheet's calculated screening, from 14% at short range to 100% at long range. Spin–orbit coupling is only in the values that name it, which are single points with any moment along the normal. Each listed charge's lowest state in the main cell was tested by our DFT code's search for lower electronic states. A charged cell is corrected to a lone defect by our own form of the dielectric-slab correction (after Komsa and others, Phys. Rev. X 4, 031044), with r²SCAN+rVV10's static polarisabilities and the far atoms' potentials. The large cell has 256 sites.", "lab_check_and_known_error": "This kind missed its lab check for levels, sites and ionisation energies, and passed it for the type of doping. The levels were measured by tunnelling in Mo and W dichalcogenides on substrates, while these sheets are free, and are themselves uncertain by 0.1 to 0.35 eV. With spin–orbit shifts added, HSE06's one-electron levels missed 21 measured depths by 0.30 eV on average (14% of the gap, against a mark of 10%), mostly by being shallower, and ordered 87% of clearly different pairs rightly. Its charge transition levels missed 12 by 0.29 eV (15%), the screened hybrid's by 0.27 (14%), and both ordered only 55% rightly. HSE06 had the measured type of doping in 24 of 26 cases, and the site, shape or spin in 10 of 14, some of them measured on thicker crystals, and two hosts' ionisation energies missed by 3% on average. Before doubtful measurements were set aside those were 25 of 29, 10 of 15 and, for three hosts, 6%. No formation energy was checked against a measurement. In r²SCAN+rVV10, and mostly in Mo and W dichalcogenides, a cell about twice as large moved formation energies and levels by 0.02 eV on average (under 1% of the mean energy or gap), though a shallow carrier's can move by 0.2. In that functional VASP repeated 49 formation energies to 0.02 eV on average (0.7% of their mean size), and 99 levels to under 0.01 eV (0.3% of the gap). In 59 cases from across this kind, a search with three times the starts found an HSE06 state that was over 0.1 eV lower (4% of a typical gap) at 10 of 195 charges, by up to 0.85 eV, though at none in a Mo or W dichalcogenide.", "definitions": "A defect counts as named while its guests stay near their sites and no other atom leaves its own by most of a bond. Other defects of the same atoms, such as swaps, weren't searched in full. Charge transition levels are thermodynamic, between the lowest shapes and spins found at each charge, and include the weakly screened energy of charging a sheet in vacuum. Of the band gaps, only the screened hybrid's and G₀W₀'s have that energy too, so a level just beyond another method's edge (a negative depth) can be inside a free sheet's gap. The screened hybrid's depths can be a few tenths of an eV too large, as its gap is mostly wider than G₀W₀'s and lacks spin–orbit coupling. A substrate or a dielectric would narrow the gap, and make donors and acceptors shallower. A carrier spreads over the cell if its mean weight on the outer half of the atoms is over 60% of that on all. A charge that is only such a carrier isn't counted, and a method that doesn't hold a charge has no value for its levels. A defect that is positive at mid-gap acts as a donor, and one that is negative as an acceptor, while a neutral one may still be a deep trap. There two charges are given where a level lies within 0.1 eV, and a neutral defect's spread carrier counts as given up. The screening length is 2π times the in-plane polarisability. One-electron levels are Kohn–Sham eigenvalues above that method's valence band, aligned by the far atoms with no charge correction. They're among the ten bands on either side of the last filled one, less those that spread over the cell. Without spin or spin–orbit coupling each holds two electrons. HSE06's solid reservoirs have r²SCAN+rVV10's cells, which are scaled to its own minimum unless they hold layers, chains or molecules. In a limit that is rich in one of the host's elements, the monolayer sets the other's, and no further compound is considered. A method in which the monolayer is unstable against its elements has no such limits. Heights count from the bent sheet, and nearest atoms are in Å from the defect's middle, with z along the normal. Moments are Hirshfeld's. A small v is a vacancy.", "notes": ["In r²SCAN+rVV10 the level to the charge -2 lies well inside the conduction band, and isn't listed.", "In the screened hybrid the charge +2 isn't listed as stable, since it's the lowest only at Fermi levels where the perfect sheet itself traps carriers, or within 0.05 eV of those."], "host_values": {"lattice_constants_Å": {"HSE06": [4.039], "r²SCAN+rVV10": [4.007], "rev-vdW-DF2": [4.049]}, "bonds_in_HSE06_Å": {"In–Se": [2.65], "In–In": [2.8]}, "band_gap_eV": {"HSE06": 2.27, "screened hybrid": 3.18, "r²SCAN+rVV10": 2.07, "rev-vdW-DF2": 1.46, "r²SCAN+rVV10 with spin–orbit coupling": 2.05, "G₀W₀ from r²SCAN, on HSE06's structure": 3.02}, "valence_band_from_the_vacuum_eV": {"HSE06": -6.43, "screened hybrid": -6.95, "r²SCAN+rVV10": -6.27, "rev-vdW-DF2": -6.16, "r²SCAN+rVV10 with spin–orbit coupling": -6.24}, "static_screening_length_in_r²SCAN+rVV10_Å": 40.1, "carriers_trapped_by_the_perfect_sheet": {"about": "In the same cells and methods, the sheet with no defect was searched for a pair of holes or of electrons that traps itself, from joined atoms and broken bonds, and in HSE06 for a single carrier, from a few distortions. A positive depth means that they are lower trapped than in the band, and a negative one that the state is metastable. No barrier to trapping was calculated, and none of this was checked against a measurement.", "states": [{"carriers": "a hole", "structure_in_HSE06": "No bond is made or broken. The largest moment is 0.09 μB, on Se.", "transition": "(+1/0)", "above_the_valence_band_eV": {"HSE06": -0.24, "screened hybrid": 0.2}}, {"carriers": "two holes", "structure_in_HSE06": "One In lies 1.09 Å outwards from a site of In, with 3 Se at 2.52 Å. One In lies 1.09 Å outwards from a site of In, with 3 Se at 2.52 Å. Those two sites are 2.80 Å apart, one above the other.", "transition": "(+2/0)", "above_the_valence_band_eV": {"HSE06": -0.41, "screened hybrid": -0.05, "r²SCAN+rVV10": -0.74}}]}, "formation_energy_eV_per_formula_unit": {"HSE06": -1.29, "r²SCAN+rVV10": -1.2, "rev-vdW-DF2": -0.89}}, "formation_energy_when_neutral_eV": {"from fcc Al and solid Se (P3_121)": {"HSE06": 3.43, "r²SCAN+rVV10": 3.54, "rev-vdW-DF2": 2.93, "r²SCAN+rVV10 in the large cell": 3.53}, "on the two limits": "They are lower bounds, since a guest's own compounds with the host's elements may form first, which can raise them by several eV.", "In-rich, with Al from fcc Al": {"HSE06": 2.14, "r²SCAN+rVV10": 2.34, "rev-vdW-DF2": 2.04}, "Se-rich, with Al from fcc Al": {"HSE06": 3.43, "r²SCAN+rVV10": 3.54, "rev-vdW-DF2": 2.93}}, "charge_with_the_Fermi_level_at_mid_gap": {"HSE06": "0", "screened hybrid": "0", "r²SCAN+rVV10": "0", "rev-vdW-DF2": "0"}, "charges_stable_within_the_gap": {"HSE06": [1, 0, -1], "screened hybrid": [1, 0, -1]}, "charge_transition_levels": [{"transition": "(+2/+1)", "caution": "Some of these results are doubtful; see the notes after them.", "from_the_vacuum_eV": {"HSE06": -6.59, "screened hybrid": -6.71, "r²SCAN+rVV10": -6.6, "rev-vdW-DF2": -6.57, "r²SCAN+rVV10 with spin–orbit coupling": -6.6, "r²SCAN+rVV10 in the large cell": -6.62}, "above_the_valence_band_eV": {"HSE06": -0.15, "screened hybrid": 0.24, "r²SCAN+rVV10": -0.33, "rev-vdW-DF2": -0.41, "r²SCAN+rVV10 with spin–orbit coupling": -0.36, "r²SCAN+rVV10 in the large cell": -0.36}, "below_the_conduction_band_eV": {"HSE06": 2.42, "screened hybrid": 2.94, "r²SCAN+rVV10": 2.4, "rev-vdW-DF2": 1.88, "r²SCAN+rVV10 with spin–orbit coupling": 2.4, "r²SCAN+rVV10 in the large cell": 2.43}, "notes_on_the_results": {"caution": ["In HSE06 and the screened hybrid the perfect sheet's own level for trapped holes is deeper than this one or within 0.2 eV of it, so in this step the defect holds them little better, if at all. At the charge +1 the same atoms were 0.4 eV lower as another defect, in r²SCAN+rVV10's rough search, though against the neutral state the counted one then gained most of that in the main cell."]}}, {"transition": "(+1/0)", "caution": "Some of these results are doubtful; see the notes after them.", "from_the_vacuum_eV": {"HSE06": -5.67, "screened hybrid": -5.73, "r²SCAN+rVV10": -5.66, "rev-vdW-DF2": -5.77, "r²SCAN+rVV10 with spin–orbit coupling": -5.65, "r²SCAN+rVV10 in the large cell": -5.68}, "above_the_valence_band_eV": {"HSE06": 0.77, "screened hybrid": 1.21, "r²SCAN+rVV10": 0.61, "rev-vdW-DF2": 0.39, "r²SCAN+rVV10 with spin–orbit coupling": 0.59, "r²SCAN+rVV10 in the large cell": 0.59}, "below_the_conduction_band_eV": {"HSE06": 1.5, "screened hybrid": 1.96, "r²SCAN+rVV10": 1.46, "rev-vdW-DF2": 1.07, "r²SCAN+rVV10 with spin–orbit coupling": 1.46, "r²SCAN+rVV10 in the large cell": 1.48}, "notes_on_the_results": {"caution": ["At the charge +1 the same atoms were 0.4 eV lower as another defect, in r²SCAN+rVV10's rough search, though against the neutral state the counted one then gained most of that in the main cell."]}}, {"transition": "(0/-1)", "from_the_vacuum_eV": {"HSE06": -4.88, "screened hybrid": -4.93, "r²SCAN+rVV10": -4.87, "rev-vdW-DF2": -5.0, "r²SCAN+rVV10 with spin–orbit coupling": -4.86, "r²SCAN+rVV10 in the large cell": -4.87}, "above_the_valence_band_eV": {"HSE06": 1.55, "screened hybrid": 2.02, "r²SCAN+rVV10": 1.4, "rev-vdW-DF2": 1.16, "r²SCAN+rVV10 with spin–orbit coupling": 1.38, "r²SCAN+rVV10 in the large cell": 1.4}, "below_the_conduction_band_eV": {"HSE06": 0.72, "screened hybrid": 1.16, "r²SCAN+rVV10": 0.67, "rev-vdW-DF2": 0.3, "r²SCAN+rVV10 with spin–orbit coupling": 0.67, "r²SCAN+rVV10 in the large cell": 0.67}}], "agreement_of_the_methods": "HSE06, r²SCAN+rVV10 and rev-vdW-DF2 agree on the sign of the formation energy from the elements, and span 0.61 eV, or 17% of the largest. HSE06, screened hybrid, r²SCAN+rVV10 and rev-vdW-DF2 agree on its charge at mid-gap. From the vacuum, the 4 functionals' (+2/+1) levels span 0.14 eV, or 6% of HSE06's gap. From the vacuum, the 4 functionals' (+1/0) levels span 0.11 eV, or 5% of HSE06's gap. From the vacuum, the 4 functionals' (0/-1) levels span 0.13 eV, or 6% of HSE06's gap.", "states": [{"charge": 2, "method": "HSE06", "net_spin_μB": 1, "structure": "One Al lies 2.22 Å inwards from a site of Se, with 1 Se at 2.45 Å and 3 In at 2.76 (×2) and 2.83 Å.", "largest_moments_μB": ["Al 0.17", "In 0.16", "In 0.16", "In 0.10", "In 0.10", "Se 0.06", "Se 0.06"], "Bader_charges_e": ["Al +0.92"], "one_electron_levels_in_the_gap_eV": {"HSE06": ["0.38: up, filled, 51% on In, 32% on Se, 17% on Al", "1.10: up, empty, 53% on In, 29% on Se, 17% on Al", "2.12: up, empty, 53% on Se, 46% on In", "1.11: down, empty, 53% on In, 30% on Se, 17% on Al", "1.16: down, empty, 53% on In, 29% on Se, 18% on Al", "2.14: down, empty, 53% on Se, 45% on In"], "r²SCAN+rVV10 with spin–orbit coupling": ["0.31: filled", "0.75: empty", "0.80 (×2): empty", "1.89 (×2): empty"]}, "charge_correction_eV": 2.72, "nearest_atoms": ["Al 0.00 0.01 0.44", "Se 0.00 0.11 -2.00", "In 2.31 1.23 1.33", "In -2.32 1.22 1.34", "In -0.01 -2.64 1.42", "In 0.00 -2.53 -1.53", "In -2.44 1.41 -1.51", "In 2.45 1.42 -1.52", "Se -2.02 3.46 2.62", "Se 2.02 3.47 2.62", "Se 2.05 -3.51 2.69", "Se -2.06 -3.52 2.70"]}, {"charge": 1, "method": "HSE06", "net_spin_μB": 2, "structure": "One Al lies 1.99 Å inwards from a site of Se, with 1 Se at 2.47 Å and 3 In at 2.72 Å.", "largest_moments_μB": ["Al 0.35", "In 0.22", "In 0.22", "In 0.22", "In 0.12", "In 0.12", "In 0.12"], "Bader_charges_e": ["Al +1.07"], "one_electron_levels_in_the_gap_eV": {"HSE06": ["0.51 (×2): up, filled, 51% on In, 31% on Se, 17% on Al", "1.36 (×2): down, empty, 53% on In, 29% on Se, 18% on Al"], "r²SCAN+rVV10 with spin–orbit coupling": ["0.47 (×2): filled", "1.04 (×2): empty"]}, "charge_correction_eV": 0.69, "nearest_atoms": ["Al 0.00 0.00 0.76", "Se 0.00 0.00 -1.71", "In 0.00 -2.62 1.48", "In -2.27 1.31 1.48", "In 2.27 1.31 1.48", "In 0.00 -2.75 -1.37", "In -2.39 1.38 -1.37", "In 2.39 1.38 -1.37"], "next_states_found": [{"higher_by_eV": {"HSE06": 0.1}, "net_spin_μB": 0, "structure": "One Al lies 2.01 Å inwards from a site of Se, with 1 Se at 2.47 Å and 3 In at 2.71 (×2) and 2.73 Å."}, {"higher_by_eV": {"HSE06": 0.43}, "net_spin_μB": 0, "structure": "One Al lies 1.92 Å inwards and 0.48 Å sideways from a site of Se, with 4 In at 2.62, 2.71 (×2) and 2.78 Å. Of the host's atoms, these have drawn apart: In–In from 2.80 to 3.92 Å. The sheet bends by 0.3 Å across the cell."}]}, {"charge": 0, "method": "HSE06", "net_spin_μB": 1, "structure": "One Al lies 1.81 Å inwards from a site of Se, with 1 Se at 2.49 Å and 3 In at 2.63 (×2) and 2.70 Å. The sheet bends by 0.2 Å across the cell.", "largest_moments_μB": ["In 0.23", "Al 0.18", "In 0.13", "Se 0.07", "Se 0.07", "In 0.05"], "Bader_charges_e": ["Al +1.35"], "one_electron_levels_in_the_gap_eV": {"HSE06": ["0.75 (×2): up, filled, 52% on In, 31% on Se, 17% on Al", "0.83: down, filled, 52% on In, 31% on Se, 17% on Al", "1.54: down, empty, 53% on In, 29% on Se, 18% on Al"], "r²SCAN+rVV10 with spin–orbit coupling": ["0.69: filled", "0.73: filled", "0.81: filled", "1.20: empty"]}, "nearest_atoms": ["Al 0.01 0.00 1.02", "Se 0.08 -0.04 -1.47", "In 2.17 1.37 1.60", "In -0.10 -2.57 1.60", "In -2.28 1.31 1.62", "In -2.25 1.30 -1.25", "In 0.00 -2.88 -1.22", "In 2.50 1.45 -1.22"]}, {"charge": -1, "method": "HSE06", "net_spin_μB": 0, "structure": "One Se lies 1.29 Å inwards from a site of Se, with 1 Al at 2.50 Å and 3 In at 2.83 Å. One Al lies 1.50 Å inwards from a site of Se, with 1 Se at 2.50 Å and 3 In at 2.60 Å. Those two sites are 5.30 Å apart, one above the other. The sheet bends by 0.2 Å across the cell.", "Bader_charges_e": ["Se -1.13", "Al +1.55"], "one_electron_levels_in_the_gap_eV": {"HSE06": ["0.01 (×2): filled, 64% on Se, 36% on In", "0.97 (×2): filled, 52% on In, 31% on Se, 17% on Al"], "r²SCAN+rVV10 with spin–orbit coupling": ["0.05 (×2): filled", "0.94 (×4): filled"]}, "charge_correction_eV": 0.65, "nearest_atoms": ["Se 0.00 0.00 -1.19", "Al 0.00 0.00 1.31", "In 0.00 -2.56 1.77", "In -2.22 1.28 1.77", "In 2.22 1.28 1.77", "In 0.00 -2.82 -1.07", "In -2.45 1.41 -1.07", "In 2.45 1.41 -1.07", "Se -2.01 3.53 -2.67", "Se 4.06 -0.03 -2.67", "Se 2.01 3.53 -2.67", "Se 2.06 -3.50 -2.67", "Se -4.06 -0.03 -2.67", "Se -2.06 -3.50 -2.68"]}], "lowest_neutral_shapes_of_the_search": [{"method": "r²SCAN+rVV10, roughly, in the small cell", "above_the_lowest_eV": 0.0, "net_spin_μB": 1, "structure": "One Al lies 1.94 Å inwards from a site of Se, with 1 Se at 2.49 Å and 3 In at 2.60 and 2.64 (×2) Å."}, {"method": "r²SCAN+rVV10, roughly, in the small cell", "above_the_lowest_eV": 0.24, "net_spin_μB": 1, "structure": "One Al lies 0.50 Å inwards from a site of Se, with 3 In at 2.56 and 2.65 (×2) Å."}, {"method": "r²SCAN+rVV10, roughly, in the small cell", "above_the_lowest_eV": 0.35, "net_spin_μB": 1, "structure": "One In lies 1.17 Å outwards and 0.31 Å sideways from a site of In, with 1 Al at 2.55 Å and 2 Se at 2.58 and 2.64 Å. From it, that site's other neighbours are 1 In at 3.86 Å. One Al lies 1.52 Å inwards and 0.51 Å sideways from a site of Se, with 4 In at 2.55, 2.64, 2.70 and 2.73 Å. Those two sites are 2.64 Å apart."}, {"method": "r²SCAN+rVV10, roughly, in the small cell", "above_the_lowest_eV": 0.82, "net_spin_μB": 3, "structure": "One Al lies 0.40 Å outwards and 0.05 Å sideways from a site of Se, with 3 In at 2.80 (×2) and 2.82 Å."}], "run_times": ["r²SCAN+rVV10 single point in our DFT code (36 atoms): 12 s on 4 vCPUs (AMD EPYC).", "r²SCAN+rVV10 rough relaxations of the search, up to eight in turn, in our DFT code, 23 runs (36 atoms): 41 to 1,555 s each on 4 vCPUs (AMD EPYC 9755).", "relaxations with a learned potential, and not DFT (36 atoms): 2 s on one shared H100.", "relaxations with the learned potential PET-MAD, and not DFT (36 atoms): 75 s on 16 vCPUs (Intel Xeon).", "r²SCAN+rVV10 single point in our DFT code, 6 runs (144 atoms): 79 to 304 s each on 16 vCPUs (AMD EPYC, AMD EPYC 9755, Intel Xeon 6975P-C).", "r²SCAN+rVV10 relaxation in our DFT code, 16 runs (144 atoms): 244 to 1,333 s each on 16 vCPUs (AMD EPYC 9755, Intel Xeon 6975P-C, Intel Xeon Platinum 8259CL, Intel Xeon Platinum 8488C).", "HSE06 single point in our DFT code (144 atoms): 15 s on one H200.", "HSE06 relaxation in our DFT code, 16 runs (144 atoms): 18 to 50 s each on one H100.", "HSE06 search for a lower electronic state in our DFT code, 4 runs (144 atoms): 51 to 62 s each on one H100.", "r²SCAN+rVV10 search for a lower electronic state in our DFT code, 3 runs (144 atoms): 707 to 820 s each on 16 vCPUs (AMD EPYC 9755, Intel Xeon 6975P-C).", "screened hybrid single point in our DFT code (144 atoms): 53 s on one H200.", "screened hybrid single point with a search for a lower electronic state in our DFT code, 4 runs (144 atoms): 86 to 192 s each on one H100.", "rev-vdW-DF2 single point in our DFT code (144 atoms): 48 s on 16 vCPUs (AMD EPYC).", "rev-vdW-DF2 relaxation with a search for a lower electronic state in our DFT code, 4 runs (144 atoms): 240 to 766 s each on 16 vCPUs (AMD EPYC 9755, Intel Xeon 6975P-C).", "r²SCAN+rVV10 spin–orbit single point in our DFT code (144 atoms): 18 s on one H200.", "r²SCAN+rVV10 spin–orbit single point with a search for a lower electronic state in our DFT code, 4 runs (144 atoms): 21 to 60 s each on one H100.", "r²SCAN+rVV10 single point in our DFT code (256 atoms): 119 s on 32 vCPUs (AMD EPYC).", "r²SCAN+rVV10 relaxation in our DFT code, 4 runs (256 atoms): 27 to 63 s each on one H100.", "r²SCAN+rVV10 search for a lower electronic state in our DFT code, in which at least one calculation stopped for want of memory (144 atoms): 331 s on 16 vCPUs (AMD EPYC 9755).", "r²SCAN+rVV10 search for a lower electronic state in our DFT code (144 atoms): 16 s on one H100."]}